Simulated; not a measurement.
{"material": "amorphous Al₅₄Ti₄₆ oxide", "nominal_atomic_percent": {"Al": 19.78, "O": 63.37, "Ti": 16.85}, "how_its_cells_were_made": "The learned potential PET-MAD-S 1.6 cooled 6 melts of about 101 atoms (starting temperature 3000 to 3500 K) at 67 to 76 K/ps, with its pressure corrected to DFT's, to 45% of their starting temperature, and then to 300 K in a few ps. VASP, in r²SCAN+rVV10 without spin, then relaxed each glass's atoms and volume at 0 K. Springs kept the hot anions from pairing. So fast a quench leaves more disorder than a real glass has, and the composition may really crystallise or unmix.", "cell": "Number 6 of 6. One cell's values scatter about the glass's.", "atoms_in_the_cell": {"Al": 20, "O": 64, "Ti": 17}, "structure": {"method": "A learned potential's quench, last relaxed in r²SCAN+rVV10 by our DFT code.", "cubic_cell_side_angstrom": 10.378, "positions_angstrom": {"Al": [[10.18, 9.42, 1.88], [1.81, 7.15, 5.42], [1.73, 8.71, 7.57], [6.16, 0.36, 0.55], [6.87, 2.25, 3.51], [9.9, 9.35, 5.08], [3.63, 5.62, 7.13], [7.09, 8.54, 5.97], [4.49, 8.97, 4.26], [3.23, 6.54, 0.31], [0.41, 0.98, 7.36], [3.57, 9.62, 9.72], [1.42, 1.08, 0.89], [2.45, 8.62, 2.03], [8.45, 6.92, 0.75], [3.53, 6.05, 3.62], [6.26, 8.08, 9.11], [7.44, 8.91, 3.02], [2.06, 3.05, 6.65], [4.2, 1.03, 2.57]], "O": [[7.73, 2.59, 7.67], [9.83, 5.84, 1.02], [0.23, 2.76, 7.27], [3.37, 9.51, 7.96], [2.92, 6.78, 2.04], [5.17, 1.81, 3.84], [7.35, 10.17, 6.45], [8.08, 5.51, 7.2], [5.55, 1.21, 7.68], [6.44, 3.76, 9.43], [2.25, 4.61, 7.4], [1.6, 2.82, 0.12], [0.32, 6.23, 6.28], [6.21, 7.63, 7.26], [3.95, 2.76, 6.24], [4.96, 1.62, 1.05], [4.14, 4.66, 0.46], [1.43, 10.13, 2.11], [3.55, 4.17, 3.57], [1.44, 3.07, 5.0], [0.4, 7.75, 8.53], [3.34, 7.68, 4.52], [10.2, 0.31, 0.42], [7.78, 9.22, 8.93], [2.59, 7.09, 7.14], [3.91, 9.63, 2.71], [6.99, 4.87, 1.23], [7.22, 6.76, 9.87], [0.09, 2.36, 3.07], [1.85, 5.74, 9.83], [0.75, 7.94, 2.55], [6.68, 10.03, 2.0], [1.73, 5.88, 4.17], [2.7, 1.95, 2.29], [7.57, 2.24, 1.95], [9.44, 5.85, 3.72], [4.77, 6.96, 9.83], [9.27, 0.69, 8.27], [2.72, 8.38, 0.23], [1.08, 8.73, 5.8], [4.13, 10.21, 5.44], [9.19, 4.0, 5.57], [4.41, 5.51, 5.53], [9.39, 3.25, 0.13], [2.15, 1.32, 7.03], [1.27, 4.53, 1.97], [6.21, 3.85, 6.2], [8.78, 8.05, 5.64], [7.65, 7.29, 2.3], [9.15, 9.49, 3.4], [7.21, 1.31, 9.92], [2.88, 0.74, 10.31], [5.21, 6.3, 2.99], [4.01, 2.8, 8.86], [6.42, 3.96, 3.74], [7.09, 6.23, 4.96], [10.07, 4.87, 8.73], [5.09, 5.19, 8.03], [9.33, 8.45, 0.59], [5.35, 9.53, 9.85], [10.21, 0.62, 5.66], [0.92, 10.03, 8.41], [6.27, 8.73, 4.39], [8.13, 1.78, 4.55]], "Ti": [[0.44, 4.37, 0.18], [0.53, 6.14, 2.68], [9.07, 6.03, 5.5], [9.8, 2.29, 4.76], [6.36, 5.74, 6.58], [3.57, 2.73, 0.13], [7.65, 2.96, 0.4], [5.77, 5.34, 10.18], [0.95, 6.05, 8.19], [9.7, 9.51, 9.38], [7.47, 0.58, 8.02], [5.67, 3.08, 7.82], [1.76, 3.24, 3.23], [9.05, 3.77, 7.42], [3.89, 0.68, 6.92], [6.78, 5.68, 3.02], [4.8, 3.61, 4.79]]}}, "density": {"method": "The volume that VASP's r²SCAN+rVV10 gave after the learned potential's quench.", "known_error": "It was 4% from the measured density (root mean square) in 45 oxide glasses and dense films.", "g_per_cm3": 3.53}, "thermal_conductivity": {"method": "Calculated by the harmonic theory of Allen and Feldman, in r²SCAN+rVV10 without spin, by our plane-wave PAW DFT code. That relaxed the cell's atoms again at its volume, to 0.003 eV/Å, and found its force constants by perturbation theory, at 500 eV and Γ. They were interpolated to 4×4×4 wavevectors, with the long-ranged forces of the Born charges. A mode's diffusivity sums its couplings to the others by the heat flux, and we gave that sum's delta function a Gaussian's standard deviation of 1.4 meV, which is four spacings of the lower half of the modes. The modes have Bose–Einstein statistics, and the structure is frozen at every temperature. Anharmonicity, the long free paths of sound waves, any electrons' heat and a film's interfaces are left out.", "known_error": "It usually reads low, and it failed its check on films. For about 55 bulk oxide glasses at room temperature, it gave a median 0.8 of the measured value, and 0.65 to 1.1 for eight in ten. About a quarter of those were measured as diffusivities, which we multiplied by our own heat capacities. For 19 oxide and nitride films the median was 0.8 too, but that range was 0.5 to 1.6, and it predicted the changes between one laboratory's films no better than assuming none. In–Zn and In–Ga–Zn oxides read 0.45 to 0.75, and no oxide of Hf or Zr could be checked. Other temperatures are nearly unchecked, and the cold values can be much lower still, as Si₃N₄'s was at 100 K.", "at_300_k_w_per_m_k": 1.3, "along_x_y_and_z_at_300_k_w_per_m_k": [1.37, 1.36, 1.19], "by_temperature_w_per_m_k": {"100 K": 0.532, "150 K": 0.818, "200 K": 1.03, "250 K": 1.19, "300 K": 1.3, "400 K": 1.45, "500 K": 1.53, "600 K": 1.59}}, "dielectric_response": {"method": "Perturbation theory in r²SCAN+rVV10 by our DFT code, on a shifted 2×2×2 mesh, with the ions' part from the harmonic modes at Γ. One soft mode can dominate that part in a cell.", "known_error": "These weren't themselves checked against measurements. In 356 oxide cells both constants were a median 2% above those of a method in VASP, whose static constant erred by about 25% against measured oxides. That one was 1.6 to 1.8 times too high for five of nine films with much La or Zr, and only 0.4 to 0.6 of the four highest measured constants, those of Nb₂O₅, SrTa₂O₆, LaLuO₃ and a bismuth borate.", "electronic_dielectric_constant": 4.04, "static_dielectric_constant": 15.5, "mean_born_charges_e": {"Al": 3.08, "O": -2.2, "Ti": 4.65}}, "run_times": ["r²SCAN+rVV10 relaxation, perturbation theory with a field and Allen–Feldman sums in our DFT code (101 atoms): 521 s on 16 vCPUs (AMD EPYC)."]}